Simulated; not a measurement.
{"formula": "Rb2Pt3US6", "space_group": "Fmmm", "property": "Bader charges", "method": {"name": "r²SCAN, with Bader's analysis of the density", "program": "our DFT code", "known_error": "In our tests on over 100 crystals, our DFT code's and VASP's mean charges of an element differed by 0.01 e in the median, and by about 0.3 e at most, in perchlorates, where our DFT code's match a calculation with all the electrons."}, "notes": ["A Bader charge is not an oxidation state: in a salt it's usually smaller, and in an alloy it also counts how the atoms share the space.", "Our own script averages the atoms' charges, and gives any maximum of the density on a bond between two like atoms of a non-metal or metalloid to those atoms.", "The values leave out spin–orbit coupling.", "The remaining notes are on the crystal's structure and ground state.", "A partly filled 5f shell has several states in r²SCAN, and a calculation can end in one that is up to 0.1 eV per atom above the lowest, with another gap and another ranking of the magnetic orders.", "The ground state's moments on uranium are the spins alone, without the orbital moments that spin–orbit coupling brings. The real moments on uranium, and their order, may be quite different, or they may vanish.", "r²SCAN puts the filled 5f levels of uranium too high and the empty ones too low, so the real gap may be much wider than r²SCAN's.", "The ground state's two gaps alone don't show whether spin–orbit coupling has inverted the bands.", "With spin–orbit coupling a gap in r²SCAN is usually too narrow, unless the bands are inverted, so it needn't be nearer the real one than the gap without.", "r²SCAN can choose the wrong magnetic order, or give one to a crystal that really has none."], "caution": "The crystal's structure or ground state is in some doubt; see the notes after the results.", "structure": {"cell": {"a": 9.819, "b": 14.603, "c": 17.011}, "sites": [["Rb", "8f", 0.25, 0.25, 0.25], ["Rb", "8h", 0, 0.1868, 0], ["Pt", "8g", 0.3265, 0, 0], ["Pt", "16n", 0.1633, 0, 0.1609], ["U", "8i", 0, 0, 0.3333], ["S", "16m", 0, 0.1092, 0.2001], ["S", "32p", 0.1943, 0.1098, 0.3997]], "relaxed_in": "r²SCAN", "starting_structure": "a measured one from the Crystallography Open Database"}, "values": {"mean_charges_e": {"Rb": 0.86, "Pt": 0.15, "U": 2.09, "S": -0.71}, "mean_basin_volumes_Å3": {"Rb": 28.4, "Pt": 21.6, "U": 18.8, "S": 27.3}}, "ground_state": {"method": "r²SCAN", "program": "our DFT code", "energy_above_hull_meV_per_atom": 0, "magnetic_order": "ferromagnetic", "kind_of_order_is_decided_in_this_method": false}, "notes_on_the_results": {"notes": ["The remaining notes are on the crystal's structure and ground state.", "The magnetic order is undecided, since the lowest states are too close to rank with confidence.", "The gap depends on the order: in r²SCAN and on the same k-points, another state, with opposed spins and no net moment, has a gap that is 0.06 eV wider."]}, "run_times": {"this_property": ["Our DFT code, r²SCAN single point with Bader charges (24 atoms, 96 k-points, spin-polarised): 76 s on 16 vCPUs (AMD EPYC)."]}}